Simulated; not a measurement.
{"formula": "K2Y2SnS6", "space_group": "C2/m", "property": "relaxed structure and formation energy", "method": {"name": "r²SCAN+rVV10", "program": "dft"}, "notes": ["A learned potential took the relaxation's first steps, and DFT finished it. No distortion of lower symmetry was looked for, except any that an order of spins or orbitals brings, so the crystal may be unstable against one.", "The values with spin–orbit coupling rest on a further run, with no atom moved. All the others leave it out.", "The hull is built from a list of measured and predicted phases of these elements, in the same method. Most of those were relaxed by a learned potential and then loosely by DFT, which in a few left the potential's cell as it was.", "In our tests the cohesive energies of 22 transition metals missed by 0.4 eV per atom on average, and a compound carries its elements' errors in proportion.", "A label such as S1 counts that element's sites, in the structure's order.", "Our list of phases has no other structure of this formula, so none was compared.", "The gap in r²SCAN+rVV10 is typically 20 to 30% too narrow, by our tests."], "structure": {"cell": {"a": 6.79, "b": 11.692, "c": 7.788, "beta": 107.26}, "sites": [["K", "4g", 0, 0.1707, 0], ["Y", "4h", 0, 0.3329, 0.5], ["Sn", "2c", 0, 0, 0.5], ["S", "4i", 0.2454, 0, 0.3044], ["S", "8j", 0.2268, 0.1587, 0.6983]], "relaxed_in": "r²SCAN+rVV10", "before_relaxation": {"source": "a calculated one from the Alexandria database", "space_group": "C2/m", "cell": {"a": 6.851, "b": 11.795, "c": 7.928, "beta": 106.83}, "sites": [["K", "4g", 0, 0.1693, 0], ["Y", "4h", 0, 0.3324, 0.5], ["Sn", "2c", 0, 0, 0.5], ["S", "4i", 0.2475, 0, 0.3075], ["S", "8j", 0.2258, 0.1598, 0.6957]]}}, "values": {"formation_energy_eV_per_atom": -1.709, "energy_above_hull_meV_per_atom": 37, "cohesive_energy_eV_per_atom": 4.66, "band_gap_eV": 1.8, "gap_is_direct": false, "least_direct_gap_eV": 2.11, "density_g_per_cm3": 3.19, "volume_Å3_per_atom": 26.84, "magnetic_order": "none", "formation_energy_with_spin_orbit_eV_per_atom": -1.707, "band_gap_with_spin_orbit_eV": 1.78, "least_direct_gap_with_spin_orbit_eV": 2.1, "dimensions_of_bonding": 3, "is_polar": false, "nearest_neighbours_Å": {"Sn–S": 2.57, "Y–S": 2.74, "K–S": 3.17}, "neighbours": {"K": "6 S (4 at 3.17 and 2 at 3.22 Å) [KS₆ octahedron, angles 71 to 105°]", "Y": "6 S (2 at 2.74 and 4 at 2.75 Å) [YS₆ octahedron, angles 82 to 95°]", "Sn": "6 S (2 at 2.57 and 4 at 2.61 Å) [SnS₆ octahedron]", "S1": "1 Sn at 2.57 Å, 2 Y at 2.75 Å and 2 K at 3.17 Å", "S2": "1 Sn at 2.61 Å, 2 Y at 2.74 and 2.75 Å and 2 K at 3.17 and 3.22 Å"}, "shortest_distances_of_other_pairs_Å": {"K–K": 3.87, "Y–Sn": 3.89, "Y–Y": 3.91}, "lowest_mixture_of_other_formulas": [{"formula": "KYS2", "space_group": "R-3m", "share_of_atoms": 0.727, "formation_energy_eV_per_atom": -2.206, "structure_is_from": "the Materials Project"}, {"formula": "SnS2", "space_group": "P-3m1", "share_of_atoms": 0.273, "formation_energy_eV_per_atom": -0.521, "structure_is_from": "the Materials Project"}], "energy_above_that_mixture_meV_per_atom": 37}, "notes_on_the_results": {"notes": ["Through its 6 S, Y shares edges with 3 Y and 3 Sn. Through its 6 S, Sn shares edges with 6 Y. That count leaves out K.", "The formation energy is relative to bcc K, hcp Y (ferromagnetic in r²SCAN+rVV10, unlike the real metal; the moments lower that metal by about 40 meV per Y atom), grey Sn and orthorhombic S₈.", "No moments survive from a start with parallel spins.", "The band gap is indirect, from Γ to a point near k = (0.33, 1, −0.21). The least direct gap lies at Γ. Here k is in the reciprocal axes of the conventional cell."], "on_the_method": {"known_error": "On compounds with a large volume per atom in our tests, it missed measured formation enthalpies by 0.06 eV per atom and volumes by 1.7% on average. Its competing phases and elements may have used any of our builds. Put on one zero, their energies agreed within 0.13 meV per atom in nine of ten, but about one magnetic run in fifty ended in another state."}}, "run_times": {"relaxation_and_ground_state": ["The learned potential PET-MAD, first guess at the structure, which DFT may not use (11 atoms): 17 s on 4 vCPUs (AMD EPYC).", "r²SCAN+rVV10 single point, 2 runs (11 atoms): 13 s (3×3×3 k-mesh) and 24 s (32 k-points, spin-polarised) on 4 vCPUs (Intel Xeon).", "r²SCAN+rVV10 single point (11 atoms, 180 k-points): 10 s on 16 vCPUs (Intel Xeon).", "r²SCAN+rVV10 relaxation (11 atoms, 32 k-points, 5 steps): 8 s on 16 vCPUs (Intel Xeon).", "r²SCAN+rVV10 single point with band energies (11 atoms, 32 k-points, bands at 77 k-points): 7 s on 16 vCPUs (Intel Xeon).", "r²SCAN+rVV10 single point with band energies (11 atoms, 32 k-points, bands at 16 k-points): 13 s on 4 vCPUs (Intel Xeon).", "r²SCAN+rVV10+SOC single point with band energies (11 atoms, 3×3×3 k-mesh, bands at 13 k-points): 9 s on 16 vCPUs (Intel Xeon).", "Together these used 14 vCPU-minutes."]}}